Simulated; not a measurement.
{"formula": "Sc2HfGa6", "space_group": "P6/mmm", "property": "orbital make-up of the electronic states", "method": {"name": "r²SCAN, with Löwdin's projections of the states", "program": "our DFT code", "known_error": "In our tests on 61 crystals, our DFT code and VASP agreed within 0.05 eV on a centre and 1 point on a share nine times in ten, but another choice of orbitals often changes a share by 10 to 60% of itself, and typically moves a centre by 0.1 eV, or by 0.3 for an early metal's d and 0.7 for a metal's p."}, "notes": ["Our DFT code projects the states on free atoms' orbitals, made orthogonal by Löwdin's method, and our own script averages over energy, so counts and shares are approximate.", "A shell's centre is the mean energy of the middle 80% of its filled states, over all its element's atoms, and its marks are the means around their 10% and 90% points. Its count includes its share of the bonds, so a formally empty shell has one too.", "Energies are from the Fermi level, and states are counted down to −17 eV. A shell may have gaps between its marks, so its centre is a mean and needn't be a level. Weight in a distant band can pull a mark far out, and the centre too.", "Densities of states are of both spins, and are converged to about 5%, except beside narrow peaks and in dips. Those at the Fermi level are averaged over about 0.1 eV, so beside a steep edge they take in its tail.", "The rest of the states lies in shells that aren't named, such as most elements' outer s, or in no orbital, as between the atoms. Most metals' empty p shells aren't projected on, so their neighbours' counts and shares take in part of that weight.", "The d shell of Sc is wide enough to take in part of the neighbours' states, so its weight in the filled states and at the Fermi level can be too high.", "These states are calculated without spin–orbit coupling, which would split Hf 5d."], "values": {"filled_shells": {"Sc 3d": {"electrons_per_atom": 2.0, "centre_eV": -2.07, "lower_mark_eV": -6.6, "upper_mark_eV": -0.3}, "Hf 5d": {"electrons_per_atom": 3.2, "centre_eV": -2.71, "lower_mark_eV": -7.4, "upper_mark_eV": -0.6}, "Ga 4s": {"electrons_per_atom": 1.0, "centre_eV": -7.79, "lower_mark_eV": -10.5, "upper_mark_eV": -3.5}, "Ga 4p": {"electrons_per_atom": 2.3, "centre_eV": -3.98, "lower_mark_eV": -8.6, "upper_mark_eV": -1.2}}, "states_at_the_fermi_level_per_eV_per_atom": 0.29, "mean_states_per_eV_per_atom_in_ranges_from_the_fermi_level": {"−1.5 to 0 eV": 0.39, "−0.3 to 0 eV": 0.33, "0 to 0.3 eV": 0.27, "0 to 1.5 eV": 0.52}, "shares_at_the_fermi_level_percent": {"Sc 3d": 39, "Ga 4p": 31, "Hf 5d": 19, "Ga 4s": 7, "the rest": 4}, "states_at_the_fermi_level_per_eV_per_atom_of_its_element": {"Sc 3d": 0.51, "Hf 5d": 0.5, "Ga 4s": 0.031, "Ga 4p": 0.13}}, "structure": {"cell": {"a": 7.397, "c": 3.275}, "sites": [["Sc", "2c", "1/3", "2/3", 0], ["Hf", "1a", 0, 0, 0], ["Ga", "6k", 0.3335, 0, 0.5]], "relaxed_in": "r²SCAN", "starting_structure": "a calculated one from the Alexandria database"}, "ground_state": {"method": "r²SCAN", "program": "our DFT code", "energy_above_hull_meV_per_atom": 47, "magnetic_order": "none"}, "notes_on_the_results": {"notes": ["Within 1.5 eV of the Fermi level the density of states, per eV and atom and averaged over about 0.1 eV, is highest (1.14) at the upper end of that range. Within 1.5 eV of the Fermi level it is lowest (0.27) at +0.10 eV."]}, "run_times": {"this_property": ["Our DFT code, r²SCAN single point with density of states (9 atoms, 396 k-points, 2,000-point k-mesh for the density of states): 33 s on 4 vCPUs (AMD EPYC)."]}}